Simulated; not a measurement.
{"formula": "GeSiO4", "space_group": "P3_121", "property": "point defect", "of": {"defect": "interstitial O"}, "method": {"name": "r²SCAN supercell at one k-point, searched from several starting structures in PBEsol, corrected for its size, and set against HSE06's band edges", "program": "VASP 6.6.1, with our DFT code for the band edges and the permittivity, and pydefect 0.10.1 for the correction", "known_error": "This sort of defect wasn't checked systematically, but donors' levels deeper than 0.1 eV were 0.4 eV from measured ones on average, and anion vacancies' 0.6 eV; formation energies were 0.5 eV off for Schottky and Frenkel pairs, nearly all in halides, and a like calculation of neutral oxygen vacancies was 0.8 eV off."}, "notes": ["Charges from +2 to −2 were calculated, in a supercell of 72 atoms whose images lie 9.9 Å apart. There, at one mean-value k-point, away from Γ, VASP relaxed 16 defect structures with PBEsol, and then, with r²SCAN, the best at each charge that the defect held. A relaxation stops, often at its first step in the second functional, once it is predicted to gain under 4 meV more in the first or 8 meV in the second, and that gain is counted. One that runs out of steps may have up to 50 meV left. The size correction (after Kumagai and Oba) uses a static permittivity of 5.1 to 5.3 by axis.", "The remaining notes are on the crystal's structure and ground state.", "The gap in r²SCAN is typically 20 to 30% too narrow, by our tests."], "caution": "Some of these results are doubtful; see the notes after them.", "structure": {"cell": {"a": 4.95, "c": 11.063}, "sites": [["Ge", "3a", 0.4577, 0, "1/3"], ["Si", "3b", 0.4588, 0, "5/6"], ["O", "6c", 0.1063, 0.7015, 0.2791], ["O", "6c", 0.1254, 0.7195, 0.7867]], "relaxed_in": "r²SCAN", "starting_structure": "an ordered model of a disordered alloy, made by putting other elements into a structure from the Materials Project or the Crystallography Open Database and relaxing it with the learned potential PET-OMat"}, "values": {"host_band_gap_eV": 6.5, "stable_charges": [1, 0, -1, -2], "transition_levels": [{"charges": "+1/0", "above_valence_band_eV": 1.46, "below_conduction_band_eV": 5.04}, {"charges": "0/-1", "above_valence_band_eV": 3.59, "below_conduction_band_eV": 2.92}, {"charges": "-1/-2", "above_valence_band_eV": 4.14, "below_conduction_band_eV": 2.36}], "formation_energy_with_fermi_level_at_valence_band_top_eV": {"+2": 2.08, "+1": 1.7, "0": 3.16, "-1": 6.75, "-2": 10.89}, "formation_energy_with_fermi_level_in_mid_gap_eV": 3.16, "growth_for_these_energies": {"favours_the_defect": "most", "chemical_potentials_from_elements_at_0_K_eV": {"O": -1.1}, "in_equilibrium_with": ["the phases into which the crystal would decompose, in its place", "O₂ gas at 1000 K and 1 bar"]}, "opposite_growth": {"chemical_potentials_from_elements_at_0_K_eV": {"O": -2.73}, "in_equilibrium_with": ["the phases into which the crystal would decompose, in its place", "elemental Ge", "solid SiO₂ from the Materials Project"], "adds_to_formation_energy_eV": 1.63}, "unpaired_electrons": {"+1": 1, "0": 0, "-1": 1, "-2": 0}, "capture_of_a_carrier": {"charge_before": -1, "captures": "hole", "zero_phonon_line_eV": 3.59, "relaxation_energy_eV": 2.4, "mean_phonon_energy_meV": 32, "huang_rhys_factor": 74.7, "classical_barrier_to_nonradiative_capture_eV": 0.15, "emission_peak_if_radiative_eV": 1.19, "emission_width_at_300_K_eV": 0.88}}, "ground_state": {"method": "r²SCAN", "program": "our DFT code", "energy_above_hull_meV_per_atom": 41, "magnetic_order": "none"}, "notes_on_the_results": {"notes": ["Aligned by the mean electrostatic potential, HSE06's valence-band top lies 0.86 eV below r²SCAN's, and its conduction-band bottom 0.36 eV above r²SCAN's, whose gap is 5.28 eV with the supercell's settings. Unless it is said below, a deep level stays put while those edges move, so its depth changes by that edge's shift.", "At a charge of −2, it has 1 Si at 1.72 Å and 2 Ge at 1.99 to 2.05 Å, and one O atom has moved 1.1 Å away from it. At a charge of −1, with one unpaired electron and 90% of the atoms' spin on two O, it has 1 Si at 1.82 Å, 1 Ge at 1.84 Å and 1 O at 2.05 Å, and one O atom has moved 1.0 Å away from it. At a charge of 0, it has 1 O at 1.50 Å and 1 Ge at 1.79 Å. At a charge of +1, with one unpaired electron and 91% of the atoms' spin on two O, it has 1 O at 1.34 Å, and one Ge atom has moved 0.7 Å away from it.", "At a charge of +2 it or the atoms near it can rearrange, but the best such structure that was found misses being stable by 0.38 eV where it comes nearest: it has 2 O at 1.48 to 1.54 Å.", "These energies put the crystal 41 meV per atom above its competing phases of other formulas, so it is taken as level with them, which narrows the chemical potentials' range or fixes them. From its element at 0 K, whatever else that would form, it costs 1.10 eV less.", "At a charge of −1 the defect can capture a hole from the valence-band top, which frees 3.59 eV. The atoms then move, by 6.1 amu^½ Å in mass-weighted distance, and give 2.40 eV to phonons, so the emission peaks at 1.19 eV. Of that relaxation, 0.30 eV is the correction for the cell's size, mostly for the ions' polarisation beyond it. The motion and its forces are only those within the cell. By the forces that set off that motion, the phonons' mean energy is 32 meV, and so the Huang–Rhys factor is 75. That makes the band 0.65 eV wide at half its height in the cold, and 0.88 eV at 300 K. The two states' parabolas cross 0.15 eV up, which is the classical barrier to capture without light. Any error in HSE06's gap passes into these energies. Stiff modes rule the phonons' mean energy, so the Huang–Rhys factor is a lower bound. The hole is taken from its band's edge, though by this method it first traps itself in this crystal, by 0.80 eV, which would lower the zero-phonon line by as much. In our tests in GaN, this method's emission peaks were 0.15 to 0.9 eV too low.", "O₂ is taken as no richer than at 1000 K and 1 bar, and all else is at 0 K. With the Fermi level less than 1.06 eV below the conduction-band bottom its energy is below zero, so it would form until it had pushed the Fermi level back.", "The size correction reaches 1.6 eV, so the energy at a charge of +2 is less sure. Each charge's spin was chosen in PBEsol, at a k-point that splits degenerate levels, so a higher one may be the true one. Only its likeliest places were calculated, so a lower one may have been missed. Only the nearest neighbours are listed, so longer bonds may be left out. HSE06 often makes so wide a gap too narrow, by a few tenths of an eV or, in the widest, by over 2 eV, so levels may lie further from one edge or both than is given, and one just inside the true gap may be missed. The edges' error also passes into the formation energies of charged states, and of those with a shallow or localised carrier."]}, "run_times": {"this_property": ["Our DFT code, r²SCAN single point (18 atoms, 50 k-points): 7 s on 4 vCPUs (AMD EPYC).", "Our DFT code, HSE06 single point with band energies (18 atoms, 36 k-points, bands at 1 k-point): 31 s on 16 vCPUs (AMD EPYC).", "Our DFT code, r²SCAN single point with band energies (18 atoms, 108 k-points, bands at 4 k-points): 14 s on 4 vCPUs (AMD EPYC).", "Our DFT code, r²SCAN DFPT Γ-point phonons, permittivity and Born charges with their ground state (18 atoms, 50 k-points, 50-point k-mesh for the density and further k-points of its own for the field's response): 34 s on 16 vCPUs (AMD EPYC).", "pydefect, finite-size charge corrections, 16 runs: 2 to 3 s each on 4 vCPUs (AMD EPYC), summing to 35 s.", "Its runs, timed or not, include those on the perfect crystal, and any on an element, but not those behind its hull of competing phases."]}}